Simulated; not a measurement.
{"formula": "BiCuPdTe3", "space_group": "P2_12_12_1", "property": "effective masses", "method": {"name": "r²SCAN+rVV10 without spin–orbit coupling or phonons, as the bare bands' conductivity masses, averaged over each edge's carriers at 300 K", "program": "The DFT code and BoltzTraP2 26.3.1", "known_error": "Without spin–orbit coupling, masses in compounds of Tl, Pb, Bi, Po or At can be far off, and in our tests on two lead chalcogenides were about four times the measured ones or more."}, "notes": ["A carrier's mass is the harmonic mean over directions.", "The distance to the next band is the least at one k-point, among the states within 0.1 eV of the edge.", "Spin–orbit coupling on its heavy atoms can change the masses markedly.", "Coordinates of k are in the reciprocal axes of the conventional cell.", "The remaining notes are on the crystal's structure and ground state.", "The ground state's band edges weren't searched for again with spin–orbit coupling, so its gap with that may be too wide. The ground state's two gaps alone don't show whether spin–orbit coupling has inverted the bands.", "r²SCAN+rVV10 puts Cu's and Ag's filled d levels too high, so such a compound's gap is typically 0.6 to 1.1 eV too narrow, and can close.", "With spin–orbit coupling a gap in r²SCAN+rVV10 is usually too narrow, unless the bands are inverted, so it needn't be nearer the real one than the gap without."], "caution": "Some of these results are doubtful; see the notes after them.", "values": {"electron_mass_mₑ": 0.36, "electron_masses_by_direction_mₑ": {"along c": 0.29, "along a": 0.36, "along b": 0.48}, "electron_density_of_states_mass_mₑ": 0.62, "effective_density_of_conduction_states_at_300_K_per_cm3": 1.2e+19, "conduction_bottom_at": "near k = (0, 0, 0.4)", "distance_to_the_next_conduction_band_eV": 0.0, "hole_mass_mₑ": 0.78, "hole_masses_by_direction_mₑ": {"along a": 0.5, "along c": 0.74, "along b": 1.9}, "hole_density_of_states_mass_mₑ": 3.1, "effective_density_of_valence_states_at_300_K_per_cm3": 1.4e+20, "valence_top_at": "near k = (0.46, 0, 0)", "distance_to_the_next_valence_band_eV": 0.0}, "structure": {"cell": {"a": 5.265, "b": 8.481, "c": 14.437}, "sites": [["Bi", "4a", 0.1273, 0.1084, 0.141], ["Cu", "4a", 0.0365, 0.0989, 0.4429], ["Pd", "4a", 0.0011, 0.6425, 0.752], ["Te", "4a", 0.2286, 0.1541, 0.9114], ["Te", "4a", 0.2373, 0.64, 0.9144], ["Te", "4a", 0.2442, 0.6066, 0.2005]], "relaxed_in": "r²SCAN+rVV10", "starting_structure": "a calculated one from the Open Quantum Materials Database"}, "ground_state": {"method": "r²SCAN+rVV10", "program": "dft", "energy_above_hull_meV_per_atom": 41, "magnetic_order": "none"}, "notes_on_the_results": {"notes": ["HSE06 puts the valence top at zone-boundary point k = (0.5, 0.5, 0), so the holes' masses may differ from these.", "Spin–orbit coupling may invert these bands, which would make these masses false.", "The interpolation failed our checks on a uniform k-mesh of 108 points, so these masses are from one of 240, with any finer points near the band edges."]}, "run_times": {"this_property": ["r²SCAN+rVV10 single point with band energies, 16 runs (24 atoms, 40 k-points): from 18 s (bands at 2 k-points) to 8.7 min (bands at 320 k-points) on 16 vCPUs, summing to 68 min.", "BoltzTraP2, band interpolation and Boltzmann transport (24 atoms, 10 bands, 679 irreducible k-points): 19 s on 4 vCPUs (AMD EPYC).", "BoltzTraP2, band interpolation and Boltzmann transport (24 atoms, 10 bands, 1,779 irreducible k-points): 50 s on 32 vCPUs (AMD EPYC).", "Together these used 19 vCPU-hours."]}}